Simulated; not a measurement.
{"formula": "La2Mn2Cu15", "space_group": "R-3m", "property": "magnetic ground state among collinear orders", "method": {"name": "r²SCAN", "program": "dft", "known_error": "On metals of V to Ni other than oxides and halides in our tests, it told rightly whether a magnet has a net moment or is an antiferromagnet in 82 of 96, made strong magnets' net moments 14% too large on average, and gave moments to 13 of 22 that have no magnetic order. Its competing phases and elements may have used any of our builds. Put on one zero, their energies agreed within 0.13 meV per atom in nine of ten, but about one magnetic run in fifty ended in another state."}, "notes": ["The moments are spins alone, and a site's is that within a sphere whose radius is about 0.4 of its atom's shortest bond.", "Plain r²SCAN's moments in the antiferromagnetic metals that we tested were about right where the measured ones are large, but 1 to 2 μB too high where those are about 2 μB or less. Plain r²SCAN also gives moments, small or large, to many metals that have no magnetic order."], "caution": "Some of these results are doubtful; see the notes after them.", "structure": {"cell": {"a": 8.609, "c": 12.716}, "sites": [["La", "6c", 0, 0, 0.3469], ["Mn", "6c", 0, 0, 0.0963], ["Cu", "9d", 0.5, 0, 0.5], ["Cu", "18f", 0.2905, 0, 0], ["Cu", "18h", 0.1646, 0.8354, 0.1776]], "relaxed_in": "r²SCAN", "starting_structure": "a calculated one from the Alexandria database"}, "values": {"magnetic_order": "antiferromagnetic", "kind_of_order_is_decided_in_this_method": true, "net_moment_μB_per_formula_unit": 0.0, "site_moments_μB": {"La": [0.04, -0.04], "Mn": [3.76, -3.76]}, "list_of_orders": [{"order": "the ground state's order (spins opposed in all of the Mn–Mn pairs at 2.57 Å and all at 5.25 Å)", "energy_meV_per_magnetic_atom": -116}, {"order": "spins opposed in all of the Mn–Mn pairs at 2.57 Å and 2/3 at 5.25 Å", "energy_meV_per_magnetic_atom": -77}, {"order": "spins opposed in all of the Mn–Mn pairs at 2.57 Å and 1/3 at 5.25 Å", "energy_meV_per_magnetic_atom": -59}, {"order": "spins opposed in all of the Mn–Mn pairs at 2.57 Å and none at 5.25 Å", "energy_meV_per_magnetic_atom": -31}, {"order": "parallel spins", "energy_meV_per_magnetic_atom": 0}]}, "ground_state": {"method": "r²SCAN", "program": "dft", "energy_above_hull_meV_per_atom": 22}, "notes_on_the_results": {"notes": ["By their coarse meshes of k-points, the list's energies can be several meV off.", "Spins are opposed in all of the Mn–Mn pairs at 2.45 Å. The spins form alternating (012) layers, 1.9 to 3.0 Å apart.", "This is the lowest state found from eight collinear starts. The list's distances and energies, per Mn, are from rougher runs with fewer k-points, on the structure relaxed from parallel spins. With the two compared states relaxed and with the full k-points, this state lies 140 meV per Mn below parallel spins. The list leaves out further states, from −17.0 up."]}}